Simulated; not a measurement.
{"formula": "Ba3Ga5", "space_group": "P6_3/mmc", "property": "electric field gradients and quadrupole couplings", "method": {"name": "r²SCAN", "program": "dft", "known_error": "In our tests on 74 crystals, 83 quadrupole couplings of various elements lay typically 10% from the measured ones, and within 25% four times in five, though small ones can be far off."}, "caution": "Some of these results are doubtful; see the notes after them.", "structure": {"cell": {"a": 6.113, "c": 13.705}, "sites": [["Ba", "2a", 0, 0, 0], ["Ba", "4f", "1/3", "2/3", 0.1221], ["Ga", "4f", "1/3", "2/3", 0.6266], ["Ga", "6h", 0.8583, 0.7166, 0.25]], "relaxed_in": "r²SCAN", "starting_structure": "a calculated one, made by putting other elements into a structure from the Materials Project or the Crystallography Open Database and relaxing it with the learned potential PET-OMat"}, "values": {"sites": null}, "ground_state": {"method": "r²SCAN", "program": "dft", "energy_above_hull_meV_per_atom": 40, "magnetic_order": "none"}, "notes_on_the_results": {"notes": ["The gradients are for atoms at rest. Vzz is the tensor's principal value of largest size, in 10²¹ V/m², and η its asymmetry. C_Q is the size of eQVzz/h, for ⁶⁹Ga, which has spin 3/2 and Q = +171 mb (Stone, IAEA, INDC(NDS)-0833, 2021). A site's number counts its element's sites in the structure's order. None is given as a value, since a gradient at Ga didn't settle.", "At Ga1, Vzz = +3.42 along c and η = 0, so ⁶⁹Ga has C_Q = 14.2 MHz and its NQR line at 7.08 MHz. A coarser mesh of k-points changes it by 6%.", "The gradient at Ga2 didn't settle, since its Vzz of about +0.44 changes by 0.21 on a coarser mesh of k-points.", "By Löwdin's projections, Ga1's p orbital along the axis of Vzz holds 0.68 electrons, and the two across it 0.74 each on average. These counts move charge from anions to cations, so they compare only between sites with like neighbours, and to about 0.03 electron. In our tests an imbalance of under 0.2 electron followed the gradient poorly.", "Vzz at other sites: Ba1 −10.7, Ba2 +5.81.", "At another element's site that isn't called unsure, a coarser mesh of k-points may change the gradient by up to a quarter, or by 0.04 × 10²¹ V/m² where it is small.", "The remaining notes are on the crystal's structure and ground state.", "Learned potentials relaxed some other structures of this formula and put them higher, and DFT didn't calculate them, so one may still be lower."]}, "run_times": {"this_property": ["r²SCAN single point with electric field gradients (16 atoms, 605 k-points): 17 s on 16 vCPUs (AMD EPYC).", "r²SCAN single point with electric field gradients (16 atoms, 256 k-points): 29 s on 4 vCPUs (AMD EPYC).", "r²SCAN single point (16 atoms, 256 k-points): 42 s on 4 vCPUs (AMD EPYC).", "Together these used 9.3 vCPU-minutes."]}}